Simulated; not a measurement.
{"material": "Cmcm CrB(021) on Pnma Co₂Si(001)", "family": "joints between two conductors", "design": {"substrate": "Co2Si", "film": "CrB", "fit": 1}, "method": "One abrupt interface between two stoichiometric slabs in vacuum, at 0 K, with the film strained to the substrate. Indices are on the axes of each space group's standard setting. Each crystal was relaxed beforehand in r²SCAN+rVV10 in VASP. The learned potential PET-MAD ranked its faces and endings, and with D3 chose the arrangement, and but for magnetic metals and some other magnets set the film's thinning and inner displacements and each slab's far face, which DFT holds as they are. r²SCAN+rVV10 in our DFT code (PAW, 480 eV, dipole correction) relaxed up to 6 Å on each side of the interface, and the same atoms of each slab alone, for up to three pairs of endings. The values are those of the pair with the highest work of separation less the cost of its two cuts, which is the potential's less what the bare slabs gain in DFT.", "check_against_measurements": {"summary": "The works were compared with published values for 30 pairs. The 6 pairs of solid elements, whose values rest on estimated surface energies, were 0.27 J/m² off (root mean square), but the 24 of a metal on a carbide, nitride or boride, mostly measured as liquid drops and then raised by 28% (the median by which the solid metals' calculated surface energies exceed their liquids' measured surface tensions), were 1.3 J/m² too high on average, and their differences hardly beat predicting none (1.15 against 1.26 J/m²). The work functions of 41 faces, nearly all of elements, were 0.31 eV off, and 0.11 eV too low on average. Works between other compounds, and the distance, are unchecked. About a fifth of the library was added after this comparison: most of its magnets, ordered alloys and semimetals, every crystal of over 24 atoms, and those with Pr, Nd or a noble gas.", "properties": {"work of separation": {"bar": "missed, with an error in a change of 1.18 J/m², against a bar of 0.45 and 1.44 for predicting no change", "least_change_taken_as_resolved": "1.45 J/m²"}, "contact potential": {"bar": "missed, with an error in a change of 0.41 eV, against a bar of 0.30 and 0.82 for predicting no change", "least_change_taken_as_resolved": "0.45 eV"}}}, "warnings": ["Co₂Si is taken to have no magnetic order, and so has no spin here, whether or not r²SCAN would give it a moment.", "Nothing tests how far the two crystals would react in time, or whether this interface could be grown. Other faces, endings or oxygen contents can give very different values."], "substrate": {"formula": "Co2Si", "space_group": "Pnma", "lattice_lengths_A": [4.798, 3.659, 6.982], "face": "(001)", "cells_in_the_ending": 1, "outer_planes_before_relaxing": "CoSi, Co at 1.1 Å, Co at 1.5 Å, CoSi at 2.4 Å", "on_the_relaxed_bare_face": "each element's outermost atom lies at a depth of 0.0 Å for Co and 0.2 Å for Si", "bare_work_function_eV": 4.78}, "film": {"formula": "CrB", "space_group": "Cmcm", "lattice_lengths_A": [2.905, 7.79, 2.899], "face": "(021)", "cells_in_the_ending": 1, "outer_planes_before_relaxing": "B, B at 0.6 Å, Cr₂ at 1.4 Å, B at 2.3 Å", "on_the_relaxed_bare_face": "each element's outermost atom lies at a depth of 0.0 Å for B and 1.1 Å for Cr", "note": "The lattice lengths are the unstrained crystal's, and the bare levels the strained film's.", "bare_work_function_eV": 5.38}, "fit": "5 cells of CrB(021) on 4 of Co₂Si(001), with [5-12] along [1-20], in 70.2 Å² and 196 atoms; the film is strained by +0.8% and −1.2% in the plane and +0.1% along its normal", "values": {"work_of_separation_J_per_m2": 5.82, "shortest_distance_across_A": 1.86, "contact_potential_eV": 0.59}, "standard_errors": {}, "definitions": {"work_of_separation_J_per_m2": "The energy to part the interface into two relaxed slabs, with the film still strained.", "shortest_distance_across_A": "The shortest distance between an atom of the substrate and one of the film.", "contact_potential_eV": "The film's work function less the substrate's, on the bare faces that join."}, "search": ["the learned potential PET-MAD, with D3's dispersion, relaxed 48 placings of 3 pairs of endings, and has a work of separation of 6.05 J/m² for this one", "Co₂Si ends, before relaxing and in one cell of its face, in CoSi, Co at 1.1 Å, Co at 1.5 Å, CoSi at 2.4 Å", "CrB ends, before relaxing and in one cell of its face, in B, B at 0.6 Å, Cr₂ at 1.4 Å, B at 2.3 Å"], "other_endings": ["in the same DFT with CrB ending in B, Cr₂ at 0.9 Å, B at 1.8 Å, B at 2.3 Å, which ranks 0.31 J/m² behind: contact potential +0.65 eV and work of separation 5.16 J/m², with a bare work function of 5.43 eV for CrB and B–Co nearest across (its joined cell's furthest atom, of Co, moved 1.35 Å; less sure, for a rearranged joined cell)", "in the same DFT with CrB ending in Cr₂, B at 1.0 Å, B at 1.5 Å, Cr₂ at 2.4 Å, which ranks 0.42 J/m² behind: contact potential +0.01 eV and work of separation 5.42 J/m², with a bare work function of 4.79 eV for CrB and B–Co nearest across (its joined cell's furthest atom, of Co, moved 0.43 Å)"], "bonding": "shortest distance across 1.86 Å (B–Co, the film's atom first); contacts within 1.17 times their covalent radii and 0.7 Å of both atoms' shortest: B–Co 29.9 per nm² at 1.86–2.23 Å, B–Si 5.7 per nm² at 2.04–2.14 Å, Cr–Co 5.7 per nm² at 2.48–2.53 Å, Cr–Si 5.7 per nm² at 2.57–2.59 Å", "structure": {"cell_A": [[7.319, 4.798, 0.0], [-7.319, 4.798, 0.0], [0.0, 0.0, 38.4]], "symbols": "Co Si Co Co Si Co Co Si Co Co Si Co Co Si Co Co Si Co Co Si Co Co Si Co Co Si Co Co Si Co Co Si Co Co Si Co Co Si Co Co Si Co Co Si Co Co Si Co Co Si Co Co Si Co Co Si Co Co Si Co Co Si Co Co Si Co Co Si Co Co Si Co Co Si Co Co Si Co Co Si Co Co Si Co Co Si Co Co Si Co Co Si Co Co Si Co Cr Cr B B Cr Cr B B Cr Cr B B Cr Cr B B Cr Cr B B Cr Cr B B Cr Cr B B Cr Cr B B Cr Cr B B Cr Cr B B Cr Cr B B Cr Cr B B Cr Cr B B Cr Cr B B Cr Cr B B Cr Cr B B Cr Cr B B Cr Cr B B Cr Cr B B Cr Cr B B Cr Cr B B Cr Cr B B Cr Cr B B Cr Cr B B Cr Cr B B", "substrate_atoms": 96, "positions_from_the_learned_potential_A": [[-2.75, 6.2, 7.03], [4.57, 3.73, 7.18], [-0.92, 4.98, 7.95], [-0.92, 7.41, 8.3], [-2.75, 6.3, 9.22], [4.57, 3.97, 9.48], [-0.92, 5.61, 10.32], [-0.91, 8.12, 10.6], [-2.74, 7.02, 11.42], [4.57, 4.62, 11.85], [-0.91, 5.75, 12.62], [-0.91, 8.02, 12.9], [-2.74, 6.37, 13.81], [4.57, 3.84, 14.09], [-0.91, 4.97, 14.87], [-0.9, 7.38, 15.3], [-2.73, 6.23, 16.08], [4.59, 3.96, 16.35], [-0.91, 5.56, 17.25], [-0.86, 8.15, 17.53], [-2.64, 6.99, 18.28], [4.73, 4.67, 18.7], [-1.0, 5.75, 19.52], [-0.71, 7.97, 19.89], [0.91, 1.4, 7.03], [0.91, 3.73, 7.18], [-4.58, 4.98, 7.95], [2.74, 2.61, 8.3], [0.91, 1.5, 9.22], [0.91, 3.97, 9.48], [-4.58, 5.61, 10.32], [2.74, 3.32, 10.6], [0.92, 2.22, 11.42], [0.91, 4.62, 11.85], [-4.57, 5.75, 12.62], [2.74, 3.22, 12.9], [0.91, 1.57, 13.81], [0.91, 3.84, 14.09], [-4.57, 4.99, 14.88], [2.75, 2.58, 15.31], [0.92, 1.49, 16.11], [0.92, 3.93, 16.41], [-4.59, 5.69, 17.31], [2.78, 3.32, 17.59], [0.91, 2.23, 18.41], [0.92, 4.58, 18.85], [-4.67, 5.77, 19.77], [3.35, 3.17, 19.95], [0.91, 6.2, 7.03], [0.91, 8.53, 7.18], [2.74, 4.98, 7.95], [2.74, 7.41, 8.3], [0.91, 6.3, 9.22], [0.91, 8.77, 9.48], [2.74, 5.61, 10.32], [-4.57, 3.32, 10.6], [0.92, 7.02, 11.42], [-6.4, 4.62, 11.85], [2.74, 5.75, 12.62], [-4.57, 3.22, 12.9], [0.91, 6.37, 13.81], [0.91, 8.64, 14.09], [2.74, 4.97, 14.87], [2.73, 7.38, 15.3], [0.92, 6.22, 16.09], [0.92, 8.81, 16.35], [2.74, 5.56, 17.25], [-4.62, 3.35, 17.53], [0.92, 6.95, 18.31], [-6.4, 4.68, 18.71], [2.84, 5.75, 19.52], [-4.77, 3.18, 19.89], [4.57, 6.2, 7.03], [-2.75, 3.73, 7.18], [6.4, 4.98, 7.95], [-0.92, 2.61, 8.3], [4.57, 6.3, 9.22], [-2.75, 3.97, 9.48], [-0.92, 0.81, 10.32], [-0.91, 3.32, 10.6], [-2.74, 2.22, 11.42], [-2.74, 4.62, 11.85], [-0.91, 0.95, 12.62], [-0.91, 3.22, 12.9], [4.57, 6.37, 13.81], [-2.74, 3.84, 14.09], [6.4, 4.99, 14.88], [-0.92, 2.58, 15.31], [4.56, 6.23, 16.08], [-2.76, 3.97, 16.35], [-0.9, 0.89, 17.3], [-0.95, 3.32, 17.59], [-2.84, 2.2, 18.28], [-2.9, 4.67, 18.7], [-0.82, 0.97, 19.76], [-1.5, 3.17, 19.95], [3.85, 6.97, 31.37], [-2.01, 4.1, 31.16], [5.31, 5.52, 30.68], [-2.01, 2.34, 29.94], [-3.47, 3.75, 29.19], [3.85, 5.87, 28.99], [-2.01, 2.4, 28.18], [-2.01, 4.09, 27.63], [5.31, 5.43, 26.85], [-3.47, 2.79, 26.66], [-2.01, 4.13, 25.87], [3.85, 5.81, 25.31], [-2.02, 2.34, 24.53], [5.29, 4.48, 24.34], [3.85, 5.85, 23.51], [-3.44, 2.7, 22.94], [-1.93, 4.05, 22.27], [-1.94, 1.39, 22.02], [-3.3, 2.77, 21.14], [-3.22, 4.45, 20.63], [-0.54, 2.17, 31.37], [0.92, 4.1, 31.16], [0.92, 0.73, 30.68], [0.92, 2.34, 29.94], [-0.54, 3.75, 29.19], [-0.54, 1.07, 28.99], [0.92, 2.4, 28.18], [0.92, 4.09, 27.63], [0.92, 0.63, 26.85], [-0.54, 2.79, 26.66], [0.92, 4.13, 25.87], [-0.55, 0.99, 25.33], [0.92, 2.31, 24.58], [-6.4, 4.46, 24.35], [-0.56, 1.01, 23.58], [-0.54, 2.67, 23.07], [0.92, 4.01, 22.45], [0.92, 1.32, 22.14], [-0.34, 2.77, 21.35], [-0.0, 4.42, 20.7], [0.92, 6.97, 31.37], [-4.94, 4.1, 31.16], [2.38, 5.52, 30.68], [2.38, 7.13, 29.94], [0.92, 8.55, 29.19], [0.92, 5.87, 28.99], [2.38, 7.2, 28.18], [-4.94, 4.09, 27.63], [2.38, 5.43, 26.85], [0.92, 7.58, 26.66], [-4.93, 4.13, 25.87], [0.92, 5.82, 25.32], [2.39, 7.15, 24.5], [2.39, 4.51, 24.38], [0.92, 5.87, 23.52], [0.92, 7.5, 22.92], [-4.9, 4.06, 22.2], [2.41, 6.21, 21.97], [0.92, 7.57, 21.11], [-6.4, 4.45, 20.62], [2.39, 2.17, 31.37], [3.85, 4.1, 31.16], [-3.47, 5.52, 30.68], [-3.47, 7.13, 29.94], [2.39, 3.75, 29.19], [-4.93, 5.87, 28.99], [-3.47, 7.2, 28.18], [3.85, 4.09, 27.63], [-3.47, 5.43, 26.85], [2.38, 2.79, 26.66], [3.85, 4.13, 25.87], [-4.92, 5.79, 25.33], [-3.46, 7.14, 24.53], [-3.45, 4.48, 24.34], [-4.92, 5.81, 23.58], [2.38, 2.67, 23.07], [3.77, 4.05, 22.27], [-3.54, 6.19, 22.02], [2.18, 2.77, 21.35], [1.84, 4.42, 20.7], [-2.01, 6.97, 31.37], [-0.55, 8.9, 31.16], [-0.54, 5.52, 30.68], [-0.54, 7.13, 29.94], [5.31, 3.75, 29.19], [-2.01, 5.87, 28.99], [-0.54, 7.2, 28.18], [-0.54, 8.88, 27.63], [-0.54, 5.43, 26.85], [-2.01, 7.58, 26.66], [-0.54, 8.93, 25.87], [-2.01, 5.81, 25.31], [-0.55, 7.15, 24.5], [-0.55, 4.51, 24.38], [-2.01, 5.85, 23.51], [-2.04, 7.49, 22.94], [-0.58, 8.86, 22.2], [-0.57, 6.22, 21.97], [-2.18, 7.57, 21.15], [5.06, 4.45, 20.63]], "relaxed_positions_A": [[-2.75, 6.2, 7.03], [4.57, 3.73, 7.18], [-0.92, 4.98, 7.95], [-0.92, 7.41, 8.3], [-2.75, 6.3, 9.22], [4.57, 3.97, 9.48], [-0.92, 5.61, 10.32], [-0.91, 8.12, 10.6], [-2.74, 7.02, 11.42], [4.57, 4.62, 11.85], [-0.91, 5.75, 12.62], [-0.91, 8.02, 12.9], [-2.74, 6.37, 13.81], [4.57, 3.84, 14.09], [-0.91, 4.99, 14.88], [-0.9, 7.39, 15.32], [-2.73, 6.23, 16.1], [4.59, 3.97, 16.37], [-0.9, 5.56, 17.26], [-0.86, 8.17, 17.57], [-2.63, 6.99, 18.3], [4.72, 4.66, 18.72], [-0.99, 5.75, 19.53], [-0.71, 7.96, 19.93], [0.91, 1.4, 7.03], [0.91, 3.73, 7.18], [-4.58, 4.98, 7.95], [2.74, 2.61, 8.3], [0.91, 1.5, 9.22], [0.91, 3.97, 9.48], [-4.58, 5.61, 10.32], [2.74, 3.32, 10.6], [0.92, 2.22, 11.42], [0.91, 4.62, 11.85], [-4.57, 5.75, 12.62], [2.74, 3.22, 12.9], [0.91, 1.57, 13.81], [0.91, 3.84, 14.09], [-4.57, 5.01, 14.89], [2.76, 2.6, 15.33], [0.92, 1.49, 16.12], [0.92, 3.92, 16.42], [-4.59, 5.7, 17.32], [2.79, 3.33, 17.65], [0.92, 2.22, 18.48], [0.92, 4.58, 18.87], [-4.65, 5.77, 19.78], [3.36, 3.16, 19.99], [0.91, 6.2, 7.03], [0.91, 8.53, 7.18], [2.74, 4.98, 7.95], [2.74, 7.41, 8.3], [0.91, 6.3, 9.22], [0.91, 8.77, 9.48], [2.74, 5.61, 10.32], [-4.57, 3.32, 10.6], [0.92, 7.02, 11.42], [-6.4, 4.62, 11.85], [2.74, 5.75, 12.62], [-4.57, 3.22, 12.9], [0.91, 6.37, 13.81], [0.91, 8.64, 14.09], [2.74, 4.99, 14.88], [2.73, 7.39, 15.32], [0.92, 6.22, 16.09], [0.92, 8.82, 16.36], [2.73, 5.56, 17.26], [-4.62, 3.37, 17.57], [0.92, 6.94, 18.33], [-6.4, 4.67, 18.73], [2.83, 5.75, 19.53], [-4.78, 3.16, 19.93], [4.57, 6.2, 7.03], [-2.75, 3.73, 7.18], [6.4, 4.98, 7.95], [-0.92, 2.61, 8.3], [4.57, 6.3, 9.22], [-2.75, 3.97, 9.48], [-0.92, 0.81, 10.32], [-0.91, 3.32, 10.6], [-2.74, 2.22, 11.42], [-2.74, 4.62, 11.85], [-0.91, 0.95, 12.62], [-0.91, 3.22, 12.9], [4.57, 6.37, 13.81], [-2.74, 3.84, 14.09], [6.4, 5.01, 14.89], [-0.92, 2.6, 15.33], [4.56, 6.23, 16.1], [-2.76, 3.97, 16.37], [-0.9, 0.9, 17.32], [-0.96, 3.33, 17.65], [-2.86, 2.19, 18.3], [-2.89, 4.66, 18.72], [-0.84, 0.98, 19.77], [-1.53, 3.16, 19.99], [3.85, 6.96, 31.44], [-2.01, 4.09, 31.23], [5.31, 5.52, 30.75], [-2.01, 2.33, 30.01], [-3.47, 3.75, 29.26], [3.85, 5.86, 29.06], [-2.01, 2.4, 28.25], [-2.01, 4.08, 27.7], [5.31, 5.42, 26.92], [-3.47, 2.78, 26.73], [-2.01, 4.12, 25.94], [3.84, 5.8, 25.38], [-2.02, 2.34, 24.59], [5.29, 4.47, 24.4], [3.84, 5.84, 23.57], [-3.45, 2.69, 23.0], [-1.94, 4.03, 22.33], [-1.96, 1.39, 22.07], [-3.31, 2.77, 21.19], [-3.23, 4.45, 20.66], [-0.54, 2.16, 31.44], [0.92, 4.09, 31.23], [0.92, 0.72, 30.75], [0.92, 2.33, 30.01], [-0.54, 3.75, 29.26], [-0.55, 1.06, 29.06], [0.92, 2.4, 28.25], [0.92, 4.08, 27.7], [0.92, 0.63, 26.92], [-0.55, 2.78, 26.73], [0.92, 4.12, 25.94], [-0.55, 0.98, 25.4], [0.92, 2.32, 24.63], [-6.4, 4.46, 24.4], [-0.57, 1.01, 23.63], [-0.54, 2.67, 23.11], [0.92, 4.01, 22.49], [0.92, 1.32, 22.2], [-0.35, 2.76, 21.38], [-0.01, 4.42, 20.73], [0.92, 6.96, 31.44], [-4.94, 4.09, 31.23], [2.38, 5.52, 30.75], [2.38, 7.13, 30.01], [0.92, 8.54, 29.26], [0.92, 5.86, 29.06], [2.38, 7.2, 28.25], [-4.94, 4.08, 27.7], [2.38, 5.42, 26.92], [0.92, 7.58, 26.73], [-4.94, 4.12, 25.94], [0.92, 5.81, 25.38], [2.39, 7.15, 24.56], [2.38, 4.5, 24.43], [0.92, 5.87, 23.58], [0.92, 7.5, 22.97], [-4.9, 4.05, 22.25], [2.4, 6.21, 22.02], [0.92, 7.56, 21.15], [-6.4, 4.45, 20.66], [2.38, 2.16, 31.44], [3.84, 4.09, 31.23], [-3.47, 5.52, 30.75], [-3.47, 7.13, 30.01], [2.38, 3.75, 29.26], [-4.94, 5.86, 29.06], [-3.47, 7.2, 28.25], [3.84, 4.08, 27.7], [-3.47, 5.42, 26.92], [2.38, 2.78, 26.73], [3.85, 4.12, 25.94], [-4.93, 5.78, 25.4], [-3.46, 7.14, 24.59], [-3.46, 4.47, 24.4], [-4.92, 5.81, 23.63], [2.38, 2.67, 23.11], [3.77, 4.03, 22.33], [-3.53, 6.18, 22.07], [2.18, 2.76, 21.38], [1.85, 4.42, 20.73], [-2.01, 6.96, 31.44], [-0.55, 8.89, 31.23], [-0.55, 5.52, 30.75], [-0.55, 7.13, 30.01], [5.31, 3.75, 29.26], [-2.01, 5.86, 29.06], [-0.55, 7.2, 28.25], [-0.55, 8.88, 27.7], [-0.55, 5.42, 26.92], [-2.01, 7.58, 26.73], [-0.55, 8.92, 25.94], [-2.01, 5.8, 25.38], [-0.55, 7.15, 24.56], [-0.55, 4.5, 24.43], [-2.01, 5.84, 23.57], [-2.04, 7.49, 23.0], [-0.58, 8.84, 22.25], [-0.56, 6.21, 22.02], [-2.17, 7.57, 21.19], [5.06, 4.45, 20.66]], "largest_force_eV_per_A": 0.013}, "notes_on_the_results": {"warnings": ["Co₂Si relaxed to a volume 6% under that of the measured structure from which it started."]}, "run_times": ["structure search with the learned potential PET-MAD and D3 (196 atoms): 422 s on 16 vCPUs (AMD EPYC).", "r²SCAN+rVV10 relaxation of a slab in our DFT code, 7 runs (96 to 196 atoms): 90 to 581 s each on 16 vCPUs (AMD EPYC, Intel Xeon).", "r²SCAN+rVV10 single point of a slab in our DFT code, 7 runs (96 to 196 atoms): 113 to 821 s each on 16 vCPUs (Intel Xeon)."]}